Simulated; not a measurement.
{"formula": "NaCrBr4", "space_group": "C2/m", "property": "relaxed structure and formation energy", "method": {"name": "r²SCAN+U+rVV10 (U = 1 eV on Cr)", "program": "dft", "known_error": "On oxides and halides with a U in our tests, it missed measured formation enthalpies by 0.03 eV per atom and volumes by 2% on average. Its competing phases and elements may have used any of our builds. Put on one zero, their energies agreed within 0.13 meV per atom in nine of ten, but about one magnetic run in fifty ended in another state."}, "notes": ["A learned potential took the relaxation's first steps, and DFT finished it. No distortion of lower symmetry was looked for, except any that an order of spins or orbitals brings, so the crystal may be unstable against one.", "The hull is built from a list of measured and predicted phases of these elements, in the same method. Most of those were relaxed by a learned potential and then loosely by DFT, which in a few left the potential's cell as it was.", "The energies of the metals with a U, and of O₂, F₂ and Cl₂, each have a shift that is fitted to measured formation enthalpies.", "A label such as Br1 counts that element's sites, in the structure's order.", "The formation energy is relative to bcc Na, Cr's fitted energy and solid Br₂.", "Our list of phases has no other structure of this formula, so none was compared.", "In our tests on five chlorides and bromides, the gap in r²SCAN with a U was up to 1.5 eV too narrow.", "r²SCAN+U+rVV10 can choose the wrong magnetic order, or give one to a crystal that really has none."], "caution": "Some of these results are doubtful; see the notes after them.", "structure": {"cell": {"a": 12.257, "b": 3.772, "c": 7.124, "beta": 102.45}, "sites": [["Na", "2a", 0, 0, 0], ["Cr", "2d", 0, 0.5, 0.5], ["Br", "4i", 0.1186, 0, 0.4048], ["Br", "4i", 0.3754, 0, 0.1724]], "relaxed_in": "r²SCAN+U+rVV10 (U = 1 eV on Cr)", "before_relaxation": {"source": "a calculated one from the Alexandria database", "space_group": "C2/m", "cell": {"a": 13.333, "b": 3.823, "c": 7.347, "beta": 100.09}, "sites": [["Na", "2a", 0, 0, 0], ["Cr", "2d", 0, 0.5, 0.5], ["Br", "4i", 0.1091, 0, 0.4039], ["Br", "4i", 0.3891, 0, 0.1876]]}}, "values": {"formation_energy_eV_per_atom": -1.21, "energy_above_hull_meV_per_atom": 54, "band_gap_eV": 1.26, "gap_is_direct": false, "least_direct_gap_eV": 1.64, "density_g_per_cm3": 4.07, "volume_Å3_per_atom": 26.8, "magnetic_order": "ferromagnetic", "kind_of_order_is_decided_in_this_method": false, "net_moment_μB_per_formula_unit": 3.0, "dimensions_of_bonding": 2, "is_polar": false, "nearest_neighbours_Å": {"Cr–Br": 2.5, "Na–Br": 2.86}, "neighbours": {"Na": "6 Br (4 at 2.86 and 2 at 2.94 Å) [NaBr₆ octahedron, angles 77 to 103°]", "Cr": "6 Br (2 at 2.50 and 4 at 2.56 Å) [CrBr₆ octahedron, angles 85 to 95°]", "Br1": "2 Cr at 2.56 Å (95° apart) and 1 Na at 2.94 Å", "Br2": "1 Cr at 2.50 Å and 2 Na at 2.86 Å"}, "shortest_distances_of_other_pairs_Å": {"Na–Na": 3.77, "Cr–Cr": 3.77}, "lowest_mixture_of_other_formulas": [{"formula": "CrBr3", "space_group": "R-3", "share_of_atoms": 0.667, "formation_energy_eV_per_atom": -0.996, "structure_is_from": "the Materials Project"}, {"formula": "NaBr", "space_group": "Fm-3m", "share_of_atoms": 0.333, "formation_energy_eV_per_atom": -1.8, "structure_is_from": "the Materials Project"}], "energy_above_that_mixture_meV_per_atom": 54}, "notes_on_the_results": {"notes": ["Through its 6 Br, Na shares edges with 2 Na and 4 Cr. Through its 6 Br, Cr shares edges with 4 Na and 2 Cr.", "The strongest bonds, judged by their lengths, form layers, and the shortest contact between those is Br–Br at 3.73 Å.", "The magnetic order is undecided, since the lowest states are too close to rank with confidence.", "The gap depends on the order: in r²SCAN+U+rVV10 and on the same k-points, another state, with opposed spins and no net moment, has a gap that is 0.06 eV wider.", "Occupations of the d shells' natural orbitals, out of 1 for each spin, with U = 1 eV on Cr: Cr, majority 0.99 × 3, 0.46, 0.40 and minority 0.26, 0.23, 0.08, 0.07, 0.05.", "The band gap is indirect, from the zone-boundary point k = (1, 0, 0) to a point near k = (1, 0.26, −0.03). Both edges of the gap belong to the majority spin. The least direct gap within one spin lies at the zone-boundary point k = (0, 0, 0.5). Here k is in the reciprocal axes of the conventional cell."]}, "run_times": {"relaxation_and_ground_state": ["The learned potential PET-OMat, first guess at the structure, which DFT may not use (6 atoms): 8 s on 4 vCPUs (AMD EPYC).", "r²SCAN+U+rVV10 single point, 12 runs: from 5 s (6 atoms, 36 k-points, light settings) to 17 s (6 atoms, 120 k-points, spin-polarised, light settings) on 4 vCPUs (Intel Xeon), summing to 2.2 min.", "r²SCAN+U+rVV10 single point, 4 runs (spin-polarised, light settings): from 4 s (12 atoms, 48 k-points) to 9 s (24 atoms, 18 k-points) on 16 vCPUs, summing to 26 s.", "r²SCAN+U+rVV10 relaxation, 6 runs (spin-polarised): from 6 s (6 atoms, 60 k-points, 2 steps) to 21 s (24 atoms, 60 k-points, 2 steps) on 16 vCPUs, summing to 70 s.", "r²SCAN+U+rVV10 single point with band energies, 2 runs (6 atoms, 240 k-points, spin-polarised): 10 s (bands at 113 k-points) and 11 s (bands at 40 k-points) on 16 vCPUs (Intel Xeon).", "Together these used 41 vCPU-minutes."]}}